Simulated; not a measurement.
{"formula": "PbTe", "space_group": "Fm-3m", "property": "electronic permittivity and Born charges", "method": {"name": "HSE06 perturbation theory, with the ions held, on the structure from r²SCAN+rVV10", "program": "dft", "known_error": "In our tests of HSE06 on 19 crystals without moments, the electronic permittivity was typically 2% from the measured one, and at worst 35% too low."}, "notes": ["The indices and the reflectance, at normal incidence, hold well below the gap and above the vibrations, and the polarisability is by Clausius and Mossotti's relation.", "The structure's stability wasn't tested in HSE06.", "The remaining notes are on the crystal's structure and ground state.", "The ground state's two gaps alone don't show whether spin–orbit coupling has inverted the bands.", "Without spin–orbit coupling, the gap in r²SCAN+rVV10 of a compound of Pb, Bi or Po can be far wider than the real one, as it is in PbTe and Bi₂Te₃.", "With spin–orbit coupling a gap in r²SCAN+rVV10 is usually too narrow, unless the bands are inverted, so it needn't be nearer the real one than the gap without."], "caution": "Some of these results are doubtful; see the notes after them.", "values": {"electronic_permittivity": 22.1, "refractive_index": 4.7, "principal_refractive_indices": [4.702, 4.702, 4.702], "birefringence": 0.0, "reflectance_below_the_gap": 0.421, "electronic_polarisability_Å3_per_formula_unit": 14.3, "electronic_permittivity_tensor": [[22.1, 0, 0], [0, 22.1, 0], [0, 0, 22.1]], "born_charges_e": [{"site": "Pb", "mean": 5.76}, {"site": "Te", "mean": -5.76}]}, "measured": ["The measured electronic permittivity is 33, from the infrared refractive index (quoted by Egerton, thesis, 1968).", "Measured: electronic permittivity 33 (approximate value).", "Measured: electronic permittivity 32.8 (low temperature).", "Measured: electronic permittivity 31.8.", "Measured: refractive index 5.73 (extrapolated to infinite wavelength).", "Measured: refractive index 5.5 (infrared, over 3.5-40 um)."], "structure": {"cell": {"a": 6.492}, "sites": [["Pb", "4a", 0, 0, 0], ["Te", "4b", 0.5, 0.5, 0.5]], "relaxed_in": "r²SCAN+rVV10", "starting_structure": "a calculated one from the Materials Project"}, "ground_state": {"method": "r²SCAN+rVV10", "program": "dft", "energy_above_hull_meV_per_atom": 0, "magnetic_order": "none"}, "notes_on_the_results": {"notes": ["Where the gap without exact exchange is narrow or closed, as it is here, HSE06's electronic permittivity can be far off. In our test on PbS, as HSE06 relaxed it, it was 24% too low.", "Spin–orbit coupling more than halves the gap in r²SCAN+rVV10, so these values, which leave it out, may be far off.", "The remaining notes are on the crystal's structure and ground state.", "The crystal's relaxation moved far from the starting structure.", "The crystal's relaxation began in space group Pnma with 8 atoms in the primitive cell, and ended within 0.03 Å of the higher symmetry of space group Fm-3m."]}, "run_times": {"this_property": ["HSE06 single point (2 atoms, 5×5×5 k-mesh): 10 s on 16 vCPUs (AMD EPYC).", "HSE06 DFPT permittivity and Born charges with their ground state (2 atoms, 5×5×5 k-mesh, 640-point k-mesh for the field's response in a reduced basis, 3×3×3 k-mesh for the exact exchange in that response): 2.2 min on 16 vCPUs (AMD EPYC).", "Together these used 37 vCPU-minutes."]}}